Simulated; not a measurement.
{"formula": "ScCoNiSi2", "space_group": "I-4m2", "property": "relaxed structure and formation energy", "method": {"name": "r²SCAN", "program": "dft", "known_error": "On magnetic metals in our tests, it missed measured formation enthalpies by 0.08 eV per atom and volumes by 2% on average. Its competing phases and elements may have used any of our builds. Put on one zero, their energies agreed within 0.13 meV per atom in nine of ten, but about one magnetic run in fifty ended in another state."}, "notes": ["A learned potential took the relaxation's first steps, and DFT finished it. No distortion of lower symmetry was looked for, except any that an order of spins or orbitals brings, so the crystal may be unstable against one.", "The hull is built from a list of measured and predicted phases of these elements, in the same method. Most of those were relaxed by a learned potential and then loosely by DFT, which in a few left the potential's cell as it was.", "In our tests the cohesive energies of 22 transition metals missed by 0.4 eV per atom on average, and a compound carries its elements' errors in proportion.", "The states at the Fermi level are averaged over about 0.1 eV.", "Our list of phases has no other structure of this formula, so none was compared.", "r²SCAN puts the magnetic metals Cr, Fe and Co too low in energy beside many of their compounds, so one that has been made can seem unstable, most of all where that element is among its competing phases. In our tests, the formation energies of CoSb, Co₂P, Zr₂Co, HfCo₂, FeGe, FeSi and Cr₃Si lay about 0.1 to 0.2 eV per atom above measured ones, but those of Pt's alloys with Cr or Fe (CrPt₃, FePt, FePt₃ and Fe₃Pt) lay about as far below.", "r²SCAN can give a metal moments that are too large, or that the real one lacks, and can choose the wrong order."], "values": {"formation_energy_eV_per_atom": -0.762, "energy_above_hull_meV_per_atom": 1, "cohesive_energy_eV_per_atom": 5.31, "band_gap_eV": 0.0, "states_at_fermi_level_per_eV_per_atom": 0.42, "unenhanced_sommerfeld_coefficient_mJ_per_K2_per_mol_of_atoms": 0.99, "density_g_per_cm3": 5.32, "volume_Å3_per_atom": 13.67, "magnetic_order": "ferromagnetic", "kind_of_order_is_decided_in_this_method": true, "net_moment_μB_per_formula_unit": 1.14, "dimensions_of_bonding": 3, "is_polar": false, "nearest_neighbours_Å": {"Co–Si": 2.25, "Ni–Si": 2.25, "Sc–Si": 2.93}, "neighbours": {"Sc": "8 Si at 2.93 Å, 4 Co at 3.04 Å and 4 Ni at 3.04 Å", "Co": "4 Si at 2.25 Å, 4 Ni at 2.68 Å and 4 Sc at 3.04 Å [distorted cuboctahedron]", "Ni": "4 Si at 2.25 Å, 4 Co at 2.68 Å and 4 Sc at 3.04 Å [distorted cuboctahedron]", "Si": "2 Co at 2.25 Å, 2 Ni at 2.25 Å, 1 Si at 2.34 Å and 4 Sc at 2.93 Å"}, "shortest_distances_of_other_pairs_Å": {"Sc–Sc": 3.79, "Co–Co": 3.79, "Ni–Ni": 3.79}, "lowest_mixture_of_other_formulas": [{"formula": "ScCo2Si2", "space_group": "I4/mmm", "share_of_atoms": 0.5, "formation_energy_eV_per_atom": -0.72, "structure_is_from": "the Materials Project"}, {"formula": "ScNi2Si2", "space_group": "I4/mmm", "share_of_atoms": 0.5, "formation_energy_eV_per_atom": -0.806, "structure_is_from": "the Materials Project"}], "energy_above_that_mixture_meV_per_atom": 1}, "structure": {"cell": {"a": 3.791, "c": 9.511}, "sites": [["Sc", "2a", 0, 0, 0], ["Co", "2c", 0, 0.5, 0.25], ["Ni", "2d", 0, 0.5, 0.75], ["Si", "4e", 0, 0, 0.3767]], "relaxed_in": "r²SCAN", "before_relaxation": {"source": "a calculated one from the Alexandria database", "space_group": "I-4m2", "cell": {"a": 3.784, "c": 9.668}, "sites": [["Sc", "2a", 0, 0, 0], ["Co", "2c", 0, 0.5, 0.25], ["Ni", "2d", 0, 0.5, 0.75], ["Si", "4e", 0, 0, 0.3789]]}}, "notes_on_the_results": {"notes": ["The formation energy is relative to hcp Sc (ferromagnetic in r²SCAN, unlike the real metal; the moments lower that metal by about 40 meV per Sc atom), ferromagnetic fcc Co (lower in r²SCAN than its usual form), ferromagnetic fcc Ni and diamond Si."]}, "run_times": {"relaxation_and_ground_state": ["The learned potential PET-OMat, first guess at the structure, which DFT may not use (5 atoms): 10 s on 4 vCPUs (AMD EPYC).", "r²SCAN single point, 8 runs: from 8 s (5 atoms, 800 k-points, light settings) to 29 s (5 atoms, 1,600 k-points, spin-polarised) on 4 vCPUs (AMD EPYC), summing to 2.3 min.", "r²SCAN single point, 4 runs (spin-polarised): from 10 s (10 atoms, 400 k-points, light settings) to 38 s (20 atoms, 256 k-points, light settings) on 16 vCPUs (AMD EPYC), summing to 82 s.", "r²SCAN relaxation (5 atoms, 576 k-points, spin-polarised, 6 steps): 27 s on 4 vCPUs (AMD EPYC).", "r²SCAN relaxation (5 atoms, 1,600 k-points, spin-polarised, 4 steps): 14 s on 16 vCPUs (AMD EPYC).", "r²SCAN single point with band energies (5 atoms, 1,568 k-points, bands at 284 k-points, spin-polarised): 16 s on 16 vCPUs (AMD EPYC).", "Together these used 42 vCPU-minutes."]}}